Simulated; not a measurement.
{"formula": "MnMoO4", "space_group": "C2/m", "property": "surface energy and band edges", "of": {"face": "(0 1 0)", "termination": "2 O (out of 6 O), with Mn at 0.29 Å, half a plane of Mo at 0.92 Å, 4 O (out of 6 O) at 1.89 Å and Mn2Mo2O4 at 3.31 Å beneath it as cut"}, "method": {"name": "r²SCAN+U (U = 1.7 eV on Mn and 2.7 eV on Mo) on a slab, with HSE06 for the band edges that are marked so", "program": "dft", "known_error": "Magnets with a gap are untested, and on ten faces of other crystals ionisation energies were on average 0.8 eV too low in r²SCAN and 0.4 eV off in HSE06, and up to 1.7 and 1.1 too low. No slab in those tests had a U."}, "notes": ["The slab was started in the crystal's magnetic order, and no other was tried at the face.", "The moments are sizes, for each element's outermost atoms, however deep those lie. Each is within a sphere whose radius is about 0.4 of its atom's shortest bond, so a change in that bond at the face changes the value by that alone.", "The cut isn't flat, but goes round some atoms.", "The cut breaks 11.0 Mn–O (2.21 to 2.27 Å) bonds per nm², for the two new faces together.", "With a U, the d or f electrons at a face may have several states, and no other was sought.", "The slab is bare and stoichiometric. A learned potential (PET-OMat) chose its cut and starting positions, from which r²SCAN+U relaxed it, with its middle held. A reconstruction may have been missed.", "The remaining notes are on the crystal's structure and ground state.", "A real form can lie above another if it is made at high pressure or temperature. DFT can also misrank two forms, as r²SCAN puts rutile above anatase, and hcp Co above bcc.", "In our tests on oxides of divalent Mn or Ni, the gap in r²SCAN with a U was mostly too narrow, by up to 1.8 eV.", "r²SCAN+U can choose the wrong magnetic order, or give one to a crystal that really has none."], "structure": {"cell": {"a": 10.531, "b": 9.528, "c": 7.174, "beta": 106.48}, "sites": [["Mn", "4g", 0, 0.1835, 0], ["Mn", "4i", 0.2058, 0, 0.3628], ["Mo", "4h", 0, 0.2501, 0.5], ["Mo", "4i", 0.2696, 0, 0.9057], ["O", "4i", 0.1424, 0, 0.0367], ["O", "4i", 0.1995, 0, 0.652], ["O", "8j", 0.0419, 0.1531, 0.3094], ["O", "8j", 0.1361, 0.348, 0.03], ["O", "8j", 0.1378, 0.3539, 0.6073]], "relaxed_in": "r²SCAN+U (U = 1.7 eV on Mn and 2.7 eV on Mo)", "starting_structure": "a measured one from the Crystallography Open Database", "slab": {"atoms": 240, "thickness_A": 23.8, "surface_cell": {"a": 10.53, "b": 14.35, "gamma": 106.5}}}, "values": {"surface_energy_J_per_m2": 0.36, "ionisation_energy_eV": 5.89, "electron_affinity_eV": 3.23, "ionisation_energy_hse06_eV": 6.53, "electron_affinity_hse06_eV": 2.98, "gap_at_face_eV": 2.66, "tensile_surface_stress_averaged_over_directions_N_per_m": 0.6, "outer_atoms_move_out_from_slab_middle_A": {"O": -0.01}, "moment_within_spheres_of_topmost_atoms_μB": {"Mn": 4.05}, "their_moment_within_spheres_in_the_crystal_μB": {"Mn": 4.16}}, "ground_state": {"method": "r²SCAN+U", "program": "dft", "energy_above_hull_meV_per_atom": 17, "magnetic_order": "antiferromagnetic"}, "notes_on_the_results": {"notes": ["The remaining notes are on the crystal's structure and ground state.", "The crystal lies 17 meV per atom above another structure of this formula, one from the Materials Project in space group P2/c."]}, "run_times": {"this_property": ["The learned potential PET-OMat, first guess at the structure, which DFT may not use (48 atoms): 14 s on 4 vCPUs (AMD EPYC).", "The learned potential PET-OMat, screening and relaxations of candidate slabs, 5 runs: from 14 s (at most 96 atoms) to 9.9 min (at most 200 atoms, 6 faces) on 16 vCPUs (Intel Xeon), summing to 31 min.", "r²SCAN+U relaxation in a fixed cell, 5 runs (4 k-points, spin-polarised, cell with vacuum): from 71 s (96 atoms, 6 steps) to 5.2 min (144 atoms, 5 steps) on 16 vCPUs, summing to 16 min.", "r²SCAN+U relaxation in a fixed cell (240 atoms, 4 k-points, spin-polarised, cell with vacuum, 6 steps): 2.5 min on 32 vCPUs (AMD EPYC).", "r²SCAN+U single point, 10 runs (spin-polarised, cell with vacuum): from 28 s (96 atoms, 4 k-points) to 5.0 min (144 atoms, 4 k-points) on 16 vCPUs, summing to 19 min.", "r²SCAN+U single point, 3 runs (48 atoms, 24 k-points, spin-polarised): 61 s to 1.9 min each on 4 vCPUs (Intel Xeon 6975P-C), summing to 4.2 min.", "r²SCAN+U single point with band energies, 4 runs (spin-polarised): from 8 s (48 atoms, 12 k-points, bands at 1 k-point) to 14 min (240 atoms, 4 k-points, bands at 14 k-points, cell with vacuum) on 16 vCPUs, summing to 24 min.", "HSE06 single point with band energies (48 atoms, 12 k-points, bands at 1 k-point, spin-polarised): 53 s on 32 vCPUs (AMD EPYC).", "HSE06 single point, 3 runs (spin-polarised, cell with vacuum): from 9.6 min (144 atoms, 2 k-points) to 14 min (96 atoms, 4 k-points) on 16 vCPUs, summing to 37 min.", "Together these used 36 vCPU-hours.", "These runs were for 3 cuts of its faces together."]}}